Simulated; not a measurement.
{"formula": "NbFe4Zn", "space_group": "F-43m", "property": "relaxed structure and formation energy", "method": {"name": "r²SCAN", "program": "dft", "known_error": "On magnetic metals in our tests, it missed measured formation enthalpies by 0.08 eV per atom and volumes by 2% on average. Its competing phases and elements may have used one too. Put on one zero, their energies agreed within 0.13 meV per atom in nine of ten, but about one magnetic run in fifty ended in another state."}, "notes": ["A learned potential took the relaxation's first steps, and DFT finished it. No distortion of lower symmetry was looked for, except any that an order of spins or orbitals brings, so the crystal may be unstable against one.", "The hull is built from a list of measured and predicted phases of these elements, in the same method. Most of those were relaxed by a learned potential and then loosely by DFT, which in a few left the potential's cell as it was.", "In our tests the cohesive energies of 22 transition metals missed by 0.4 eV per atom on average, and a compound carries its elements' errors in proportion.", "The states at the Fermi level are averaged over about 0.1 eV.", "The formation energy is relative to bcc Nb, ferromagnetic bcc Fe and hcp Zn.", "Our list of phases has no other structure of this formula, so none was compared.", "r²SCAN puts the magnetic metals Cr, Fe and Co too low in energy beside many of their compounds, so one that has been made can seem unstable, most of all where that element is among its competing phases. In our tests, the formation energies of CoSb, Co₂P, Zr₂Co, HfCo₂, FeGe, FeSi and Cr₃Si lay about 0.1 to 0.2 eV per atom above measured ones, but those of Pt's alloys with Cr or Fe (CrPt₃, FePt, FePt₃ and Fe₃Pt) lay about as far below.", "r²SCAN can give a metal moments that are too large, or that the real one lacks, and can choose the wrong order."], "values": {"formation_energy_eV_per_atom": 0.003, "energy_above_hull_meV_per_atom": 71, "cohesive_energy_eV_per_atom": 4.42, "band_gap_eV": 0.0, "states_at_fermi_level_per_eV_per_atom": 0.41, "unenhanced_sommerfeld_coefficient_mJ_per_K2_per_mol_of_atoms": 0.98, "density_g_per_cm3": 8.2, "volume_Å3_per_atom": 12.87, "magnetic_order": "ferrimagnetic", "kind_of_order_is_decided_in_this_method": true, "net_moment_μB_per_formula_unit": 7.17, "dimensions_of_bonding": 3, "is_polar": false, "nearest_neighbours_Å": {"Fe–Fe": 2.38, "Fe–Zn": 2.8, "Nb–Fe": 2.8}, "neighbours": {"Nb": "12 Fe at 2.80 Å and 4 Zn at 2.93 Å", "Fe": "6 Fe (3 at 2.38 and 3 at 2.40 Å), 3 Zn at 2.80 Å and 3 Nb at 2.80 Å [icosahedron]", "Zn": "12 Fe at 2.80 Å and 4 Nb at 2.93 Å"}, "lowest_mixture_of_other_formulas": [{"formula": "NbFe5", "space_group": "F-43m", "share_of_atoms": 0.5, "formation_energy_eV_per_atom": -0.019, "structure_is_from": "Alexandria"}, {"formula": "NbZn2", "space_group": "P6_3/mmc", "share_of_atoms": 0.25, "formation_energy_eV_per_atom": -0.232, "structure_is_from": "the Materials Project"}, {"formula": "Fe", "share_of_atoms": 0.25}], "energy_above_that_mixture_meV_per_atom": 71}, "structure": {"cell": {"a": 6.761}, "sites": [["Nb", "4a", 0, 0, 0], ["Fe", "16e", 0.6243, 0.6243, 0.6243], ["Zn", "4c", 0.25, 0.25, 0.25]], "relaxed_in": "r²SCAN", "before_relaxation": {"source": "a calculated one from the Open Quantum Materials Database", "space_group": "F-43m", "cell": {"a": 6.717}, "sites": [["Nb", "4a", 0, 0, 0], ["Fe", "16e", 0.6244, 0.6244, 0.6244], ["Zn", "4c", 0.25, 0.25, 0.25]]}}, "notes_on_the_results": {"notes": ["The relaxed crystal is itself among the listed phases, one from OQMD."]}, "run_times": {"relaxation_and_ground_state": ["The learned potential PET-OMat, first guess at the structure, which DFT may not use (6 atoms): 16 s on 4 vCPUs (AMD EPYC).", "r²SCAN single point, 6 runs (spin-polarised): from 9 s (6 atoms, 5×5×5 k-mesh) to 5.2 min (6 atoms, 8×8×8 k-mesh, light settings) on 4 vCPUs, summing to 8.6 min.", "r²SCAN relaxation (6 atoms, 8×8×8 k-mesh, spin-polarised, 6 steps): 17 s on 4 vCPUs (AMD EPYC).", "r²SCAN relaxation (12 atoms, 256 k-points, spin-polarised, 7 steps): 21 s on 16 vCPUs (AMD EPYC).", "r²SCAN single point, 9 runs: from 6 s (6 atoms, 8×8×8 k-mesh, light settings) to 30 s (6 atoms, 8×8×8 k-mesh, spin-polarised, light settings) on 4 vCPUs, summing to 2.5 min.", "r²SCAN single point, 3 runs (12 atoms, spin-polarised): from 12 s (256 k-points, light settings) to 16 s (576 k-points) on 16 vCPUs (AMD EPYC), summing to 44 s.", "r²SCAN single point with band energies (6 atoms, 11×11×11 k-mesh, bands at 108 k-points, spin-polarised): 30 s on 4 vCPUs (AMD EPYC).", "Together these used 66 vCPU-minutes."]}}